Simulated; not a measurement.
{"formula": "Tl3NiMn2Cl9", "space_group": "P-3m1", "property": "refractive index and optical absorption", "method": {"name": "r²SCAN+U by independent particles, moved to HSE06's gap, without excitons, local fields, phonons or spin–orbit coupling", "program": "dft", "known_error": "We have no test on magnets, and in our tests on 54 other crystals with direct gaps over 1.2 eV, it missed the refractive index measured below the gap by 3% on average."}, "notes": ["In a magnet one shift for all transitions is crude, and those within an ion's own shell, which colour many such crystals, are missing. If p, d or f levels of Tl form a band edge, spin–orbit coupling mixes them, which can brighten a weak or forbidden transition, though not one that parity forbids, and can shrink the spread between polarisations.", "The onsets share the error of HSE06's gap. In our tests on 44 magnetic insulators of 3d metals, HSE06 missed the measured gap, mostly an edge of absorption, by 0.7 eV on average, and was usually too wide.", "The remaining notes are on the crystal's structure and ground state.", "In our tests on five chlorides and bromides, the gap in r²SCAN with a U was up to 1.5 eV too narrow.", "r²SCAN+U can choose the wrong magnetic order, or give one to a crystal that really has none."], "structure": {"cell": {"a": 7.014, "c": 8.596}, "sites": [["Tl", "1a", 0, 0, 0], ["Tl", "2d", "1/3", "2/3", 0.3371], ["Ni", "1b", 0, 0, 0.5], ["Mn", "2d", "1/3", "2/3", 0.8285], ["Cl", "3e", 0.5, 0, 0], ["Cl", "6i", 0.163, 0.837, 0.6619]], "relaxed_in": "r²SCAN+U (U = 2.4 eV on Ni and 1.7 eV on Mn)", "starting_structure": "a calculated one from the Alexandria database"}, "values": {"refractive_index_at_long_wavelengths": 1.99, "electronic_permittivity": 3.95, "refractive_index_at_589_nm": 2.05, "refractive_index_at_589_nm_by_polarisation": {"across c": 2.05, "along c": 2.04}, "birefringence_at_long_wavelengths": 0.001, "birefringence_at_589_nm": 0.003, "abbe_number": 23, "onset_of_direct_absorption_at_1_per_μm_eV": 3.72, "onset_above_band_gap_eV": 0.01, "onset_of_direct_absorption_at_10_per_μm_eV": 3.84, "direct_absorption_at_589_nm_per_μm": 0, "efficiency_of_an_ideal_solar_cell_0.5_μm_thick_by_direct_absorption_percent": 0.5}, "ground_state": {"method": "r²SCAN+U", "program": "dft", "energy_above_hull_meV_per_atom": 20, "magnetic_order": "antiferromagnetic"}, "notes_on_the_results": {"notes": ["Every transition is moved up by 0.92 eV, which makes the least direct gap 3.72 eV, as in HSE06. That is also its band gap.", "The transition across r²SCAN+U's least direct gap is weak: its Kane energy 2|p|²/m is 0.22 eV, as a mean over polarisations (0.34 across c and 0.00 along c). The first transition at that point whose mean Kane energy is 1 eV or more lies 2.27 eV higher.", "Some polarisation reaches 1 per μm at 3.72 eV, and at 3.94 eV all of them do, a spread of 0.22 eV. By axis, it is first reached at 3.72 eV across c and 3.94 eV along c.", "Up to 11 eV, the mean ε₂, smoothed by 0.1 eV, has peaks of 2.2 at 4.2 eV and 9.2 at 6.8 eV."]}, "run_times": {"this_property": ["HSE06 single point with band energies (30 atoms, 9 k-points, bands at 4 k-points, spin-polarised): 68 s on 32 vCPUs (Intel Xeon).", "r²SCAN+U single point with independent-particle optics (30 atoms, 81 k-points, 314 bands, k·p interpolation between the k-points, spin-polarised): 2.4 min on 16 vCPUs (Intel Xeon).", "r²SCAN+U single point with independent-particle optics (30 atoms, 81 k-points, 1 k-point for the optics, 89 empty bands, spin-polarised): 73 s on 16 vCPUs (Intel Xeon).", "Together these used 94 vCPU-minutes."]}}